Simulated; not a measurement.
{"formula": "BaAl(BO3)F2", "space_group": "P-62c", "property": "refractive index and optical absorption", "method": {"name": "r²SCAN by independent particles, moved to HSE06's gap, without excitons, local fields, phonons or spin–orbit coupling", "program": "dft", "known_error": "In our tests on 54 crystals with direct gaps over 1.2 eV, it missed the refractive index measured below the gap by 3% on average, while Abbe numbers were about a quarter too high, and absorption near the edge was often only half the measured."}, "notes": ["The onsets share the error of HSE06's gap. In our tests on 19 crystals other than halides to which it gave over 6 eV, HSE06 missed the measured gap, mostly an edge of absorption, by 0.65 eV on average, and was usually too narrow.", "The remaining notes are on the crystal's structure and ground state.", "The gap in r²SCAN is typically 20 to 30% too narrow, by our tests."], "values": {"refractive_index_at_long_wavelengths": 1.62, "electronic_permittivity": 2.61, "refractive_index_at_589_nm": 1.63, "refractive_index_at_589_nm_by_polarisation": {"across c": 1.64, "along c": 1.61}, "birefringence_at_long_wavelengths": 0.031, "birefringence_at_589_nm": 0.032, "abbe_number": 83, "onset_of_direct_absorption_at_1_per_μm_eV": 8.96, "onset_above_band_gap_eV": 0.66, "onset_of_direct_absorption_at_10_per_μm_eV": 9.15, "direct_absorption_at_589_nm_per_μm": 0, "efficiency_of_an_ideal_solar_cell_0.5_μm_thick_by_direct_absorption_percent": 0.0}, "structure": {"cell": {"a": 4.887, "c": 9.372}, "sites": [["Ba", "2a", 0, 0, 0], ["Al", "2c", "1/3", "2/3", 0.25], ["B", "2d", "2/3", "1/3", 0.25], ["O", "6h", 0.3829, 0.0555, 0.25], ["F", "4f", "1/3", "2/3", 0.0538]], "relaxed_in": "r²SCAN", "starting_structure": "a measured one from the Crystallography Open Database"}, "measured": ["The measured optical gap is 7.51 eV, at an unstated temperature, from the ultraviolet absorption edge, on a single crystal, for the crystal whose published structure has space group P-6 (Sasaki et al., Grant-in-Aid for Scientific Research (B) 14350034, 2003).", "A measured optical gap includes the effect of vibrations, which usually narrow it, by as much as 1 eV in the widest gaps. The exciton's binding lowers it too, and only some calculations include that. It can lie above a calculated one where the gap is indirect or forbidden, or where it is read from a Tauc plot, which depends on the kind of transition that is assumed."], "ground_state": {"method": "r²SCAN", "program": "dft", "energy_above_hull_meV_per_atom": 0, "magnetic_order": "none"}, "notes_on_the_results": {"notes": ["Every transition is moved up by 1.06 eV, which makes the least direct gap 8.40 eV, as in HSE06. The band gap in HSE06 is 8.30 eV, and without phonons nothing is absorbed between the two.", "The transition across r²SCAN's least direct gap, at Γ, is forbidden or nearly so: its Kane energy 2|p|²/m is under 0.01 eV. The first transition at that point whose mean Kane energy is 1 eV or more lies 0.55 eV higher.", "Direct absorption that is under 1 per μm, but can still matter in a thick piece, begins at the least direct gap of 8.40 eV.", "The polarisations' onsets lie close together: their spread, from where one reaches 1 per μm to where all do, is 0.06 eV.", "Up to 15 eV, the mean ε₂, smoothed, has peaks of 2.8 at 9.6 eV, 3.5 at 10.6 eV, 3.3 at 11.5 eV and 2.3 at 13.4 eV.", "The remaining notes are on the crystal's structure and ground state.", "The crystal's relaxation began in space group P-6 with 16 atoms in the primitive cell, and ended within 0.03 Å of the higher symmetry of space group P-62c."]}, "run_times": {"this_property": ["HSE06 single point with band energies (16 atoms, 32 k-points, bands at 2 k-points): 16 s on 16 vCPUs (AMD EPYC).", "r²SCAN single point with independent-particle optics, 2 runs (16 atoms, 108 k-points): 16 s (1 k-point for the optics, 44 empty bands) and 10 min (60 empty bands) on 4 vCPUs.", "Together these used 45 vCPU-minutes."]}}